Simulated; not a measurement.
{"formula": "BeGeN2", "space_group": "I-42d", "property": "point defect", "of": {"defect": "Sb on Ge's site"}, "method": {"name": "DD-RSH-CAM supercell at one k-point, with the atoms held where r²SCAN left them after a search in PBEsol, and corrected for its size", "program": "VASP 6.6.1, with our DFT code for the band gap and the permittivities, and pydefect 0.10.1 for the correction", "known_error": "Seventeen donors' levels were 0.19 eV from measured ones on average, but the six deeper than 0.1 eV were 0.4 off and the worst 1.7."}, "notes": ["Charges from +1 to −1 were calculated, in a supercell of 96 atoms whose images lie 9.8 Å apart. There, at one mean-value k-point, away from Γ, VASP relaxed ten defect structures with PBEsol, and then, with r²SCAN, the best at each charge that the defect held. A relaxation stops, often at its first step in the second functional, once it is predicted to gain under 4 meV more in the first or 8 meV in the second, and that gain is counted. One that runs out of steps may have up to 50 meV left. The size correction (after Kumagai and Oba) uses a static permittivity of 8.9 to 9.5 by axis.", "VASP then ran DD-RSH-CAM on four of the defect's structures and on the perfect cell, with the atoms held. Those are the states that were stable in r²SCAN or might become so, and the hybrid hasn't tested any other charge. The valence-band top is the perfect cell's highest level, moved by r²SCAN's step from its k-point to the true top, and the gap of 5.1 eV is DD-RSH-CAM's by our DFT code. DD-RSH-CAM's share of exact exchange falls from 100% at short range to 20% at long range, which is the inverse of the crystal's electronic permittivity, and is half way between at 0.3 Å.", "Only the nearest neighbours are listed, so longer bonds may be left out.", "The remaining notes are on the crystal's structure and ground state.", "The gap in r²SCAN is typically 20 to 30% too narrow, by our tests."], "caution": "Some of these results are doubtful; see the notes after them.", "structure": {"cell": {"a": 4.177, "c": 8.429}, "sites": [["Be", "4a", 0, 0, 0], ["Ge", "4b", 0, 0, 0.5], ["N", "8d", 0.2321, 0.25, 0.125]], "relaxed_in": "r²SCAN", "starting_structure": "a calculated one from the Alexandria database"}, "values": {"host_band_gap_eV": 5.13, "stable_charges": [1, 0, -1], "further_charges_may_be_stable": true, "transition_levels": [{"charges": "+1/0", "above_valence_band_eV": 4.39, "below_conduction_band_eV": 0.74}, {"charges": "0/-1", "above_valence_band_eV": 4.54, "below_conduction_band_eV": 0.6}]}, "ground_state": {"method": "r²SCAN", "program": "our DFT code", "energy_above_hull_meV_per_atom": 0, "magnetic_order": "none"}, "notes_on_the_results": {"notes": ["As the Fermi level rises through the gap, the defect's charge goes from +1 to 0, then −1. (+1/0) lies 4.39 eV above the valence-band top and 0.74 eV below the conduction-band bottom. (0/−1) lies 4.54 eV above the valence-band top and 0.60 eV below the conduction-band bottom.", "Counting from the valence-band top, the study from r²SCAN's energies, in HSE06's gap of 4.5 eV, has (+1/0) at 3.34 eV. That puts (+1/0) 1.12 eV below HSE06's conduction-band bottom. That study's energy at a charge of 0 isn't plain r²SCAN's, whose self-interaction tends to spread a carrier. The trapped electron's energy is taken from its orbital, as calculated in the same structure without that carrier. Not all of that study's levels are settled.", "At a charge of +1, it has 4 N at 1.97 Å, where Ge had 4 N at 1.86 Å. At a charge of 0, with one unpaired electron and 85% of the atoms' spin on three N and one Sb, it has 4 N at 2.04 to 2.07 Å, where Ge had 4 N at 1.86 Å. At a charge of −1, it has 4 N at 2.05 to 2.11 Å, where Ge had 4 N at 1.86 Å, and lies 0.3 Å off the site.", "With self-interaction taken out, the study in r²SCAN traps an electron 1.12 eV from the conduction-band bottom, at a charge of 0. Methods can differ by half an eV or more on such a carrier, even on one structure.", "No starting structure put a second electron into the first one's distortion, so a state with two may lie lower than any here, which would deepen its level or add one.", "The charge 0 is stable by only 0.08 eV, which is within this method's error, so it may not be stable at all.", "Another form of this crystal is 3 meV per atom lower, so this one may be unstable to a distortion that this supercell can't hold."]}, "run_times": {"this_property": ["Our DFT code, r²SCAN DFPT permittivity and Born charges with their ground state (8 atoms, 128 k-points, further k-points of its own for the field's response): 12 s on 4 vCPUs (AMD EPYC).", "Our DFT code, RPA@r²SCAN dielectric matrix at one q-point with its ground state (8 atoms, 9 k-points, 660 empty bands, 150 eV screening cutoff): 9 s on 4 vCPUs (AMD EPYC).", "Our DFT code, DD-RSH-CAM single point (8 atoms, 75 k-points): 11 s on 16 vCPUs (AMD EPYC).", "Our DFT code, DD-RSH-CAM's screened stand-in single point with band energies (8 atoms, 75 k-points, bands at 1 k-point): 17 s on 16 vCPUs (AMD EPYC).", "Our DFT code, r²SCAN single point (8 atoms, 128 k-points): 6 s on 4 vCPUs (AMD EPYC).", "Our DFT code, HSE06 single point with band energies (8 atoms, 75 k-points, bands at 1 k-point): 10 s on 16 vCPUs (AMD EPYC).", "Our DFT code, r²SCAN single point with band energies (8 atoms, 245 k-points, bands at 4 k-points): 4 s on 4 vCPUs (AMD EPYC).", "Our DFT code, r²SCAN DFPT Γ-point phonons, permittivity and Born charges with their ground state (8 atoms, 128 k-points, further k-points of its own for the field's response): 21 s on 4 vCPUs (AMD EPYC).", "pydefect, finite-size charge corrections, 18 runs: 2 to 5 s each on 4 vCPUs (AMD EPYC), summing to 45 s.", "Its runs, timed or not, include those on the perfect crystal, and the semilocal search for the defect's structures."]}}